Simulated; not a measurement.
{"formula": "Ag8CuF6", "space_group": "P-1", "property": "electric field gradients and quadrupole couplings", "method": {"name": "r²SCAN", "program": "dft", "known_error": "In our tests on 74 crystals, none a known magnet or with a U, 83 quadrupole couplings lay typically 10% from the measured ones, but small ones can be far off, and in four salts with nearly degenerate d orbitals Fe's Mössbauer splittings were mostly 1.6 to 3 times too large."}, "notes": ["The gradients are for atoms at rest. Vzz is the tensor's principal value of largest size. A coupling is the size of eQVzz/h, for the isotope's tabulated quadrupole moment Q (Stone, IAEA, INDC(NDS)-0833, 2021). A site's number counts its element's sites in the structure's order.", "The gradients are those of the magnetic state, whose order, uneven filling of the orbitals or slight distortion can give a site a gradient or an asymmetry that the structure's symmetry forbids. Where it makes a site's atoms differ, the largest is given. An NQR line leaves out the hyperfine field of that order, which would split it.", "The remaining notes are on the crystal's structure and ground state.", "Without a U, r²SCAN can turn an insulating oxide or halide with moments into a metal.", "r²SCAN can give a metal moments that are too large, or that the real one lacks, and can choose the wrong order."], "caution": "Some of these results are doubtful; see the notes after them.", "structure": {"cell": {"a": 5.436, "b": 5.462, "c": 8.878, "alpha": 91.17, "beta": 106.09, "gamma": 119.75}, "sites": [["Ag", "2i", 0.0975, 0.8896, 0.6271], ["Ag", "2i", 0.2686, 0.7846, 0.3743], ["Ag", "2i", 0.3887, 0.6873, 0.0844], ["Ag", "2i", 0.4051, 0.5236, 0.6258], ["Cu", "1a", 0, 0, 0], ["F", "2i", 0.0205, 0.7364, 0.8657], ["F", "2i", 0.1537, 0.3063, 0.8378], ["F", "2i", 0.3963, 0.1271, 0.1402]], "relaxed_in": "r²SCAN", "starting_structure": "a calculated one from the Alexandria database"}, "values": {"sites": {"Ag1": {"Vzz_1e21_V_per_m2": -4.72, "asymmetry": 0.43}, "Ag2": {"Vzz_1e21_V_per_m2": -5.74, "asymmetry": 0.41}, "Ag3": {"Vzz_1e21_V_per_m2": 2.9, "asymmetry": 0.85}, "Ag4": {"Vzz_1e21_V_per_m2": -4.72, "asymmetry": 0.78}, "Cu": {"Vzz_1e21_V_per_m2": -20.8, "asymmetry": 0.03, "Vzz_axis": "at 89° to its shortest bond (to F)", "isotope": "63Cu", "quadrupole_coupling_size_MHz": 111, "highest_NQR_line_MHz": 55.4}, "F1": {"Vzz_1e21_V_per_m2": 5.34, "asymmetry": 0.83}, "F2": {"Vzz_1e21_V_per_m2": -4.43, "asymmetry": 0.68}, "F3": {"Vzz_1e21_V_per_m2": 5.84, "asymmetry": 0.67}}}, "ground_state": {"method": "r²SCAN", "program": "dft", "energy_above_hull_meV_per_atom": 82, "magnetic_order": "ferromagnetic", "kind_of_order_is_decided_in_this_method": false}, "notes_on_the_results": {"notes": ["By Löwdin's projections, Cu's d orbitals hold 9.22 electrons, and dxy + dx²−y² − (dxz + dyz)/2 − dz² is −0.69, with z along the axis of Vzz. These counts move charge from anions to cations, so they compare only between sites with like neighbours, and to about 0.03 electron. A positive imbalance makes Vzz more positive, but uneven p orbitals, which aren't counted, often outweigh it.", "At Ag1, Ag2, Ag3, Ag4, F1, F2 and F3, a coarser mesh of k-points may change the gradient by up to a quarter, or by 0.04 × 10²¹ V/m² where it is small.", "Where the asymmetry is near 1, Vzz's sign and axis say little.", "The remaining notes are on the crystal's structure and ground state.", "The crystal's relaxation began in space group R-3 with 15 atoms in the primitive cell, and didn't keep that symmetry.", "The magnetic order is undecided, since the lowest states are too close to rank with confidence."]}, "run_times": {"this_property": ["r²SCAN single point with electric field gradients, 2 runs (15 atoms, spin-polarised): 2.9 min (450 k-points) and 4.5 min (936 k-points) on 16 vCPUs (Intel Xeon).", "r²SCAN single point (15 atoms, 450 k-points, spin-polarised): 5.2 min on 16 vCPUs (Intel Xeon).", "Together these used 3.4 vCPU-hours."]}}